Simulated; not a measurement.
{"formula": "K3(BF4)F2", "space_group": "Cmc2_1", "property": "band gap", "method": {"name": "HSE06, without phonons or spin–orbit coupling, but for the values that name the coupling", "program": "dft"}, "notes": ["HSE06's band edges were sought on its k-mesh, at points where the ground state's bands lie at or near their edges, and where its own levels pointed to a narrower gap. So a place that symmetry doesn't fix is usually taken from those bands, and is only rough.", "Coordinates of k are in the reciprocal axes of the conventional cell."], "values": {"band_gap_eV": 7.79, "gap_type": "indirect, but nearly direct", "valence_top_at": "near k = (0.6, 0, 0)", "conduction_bottom_at": "Γ", "least_direct_gap_eV": 7.8, "least_direct_gap_at": "Γ", "band_gap_with_spin_orbit_eV": 7.77}, "structure": {"cell": {"a": 11.778, "b": 8.238, "c": 6.848}, "sites": [["K", "4a", 0, 0.0435, 0], ["K", "8b", 0.2261, 0.3487, 0.1087], ["B", "4a", 0, 0.3627, 0.6855], ["F", "4a", 0, 0.2807, 0.509], ["F", "4a", 0, 0.4703, 0.1559], ["F", "8b", 0.0971, 0.316, 0.7931], ["F", "8b", 0.1617, 0.0718, 0.2708]], "relaxed_in": "r²SCAN", "starting_structure": "a calculated one from the Alexandria database"}, "ground_state": {"method": "r²SCAN", "program": "dft", "energy_above_hull_meV_per_atom": 62, "band_gap_eV": 6.48, "magnetic_order": "none"}, "notes_on_the_results": {"notes": ["The gap with spin–orbit coupling is HSE06's, less the 0.02 eV that the coupling takes from the gap in r²SCAN on this structure."], "on_the_method": {"known_error": "In our tests on 19 halides to which it gave over 6 eV, HSE06 was 2 eV narrower than the measured gap on average."}}, "run_times": {"this_property": ["HSE06 single point with band energies (20 atoms, 3×3×3 k-mesh, bands at 7 k-points): 34 s on 16 vCPUs (Intel Xeon).", "r²SCAN+SOC single point with band energies (20 atoms, 36 k-points, with a search for the band edges over many further k-points): 1.8 min on 16 vCPUs (Intel Xeon).", "Together these used 38 vCPU-minutes.", "Of these, the runs added for a study of the band edges with spin–orbit coupling (methods run: r²SCAN+SOC) used 29 vCPU-minutes.", "A calculation may also rest on runs that weren't added for it."]}}